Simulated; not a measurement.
{"formula": "Li2NiP2O7", "space_group": "P2_1", "property": "band gap", "method": {"name": "HSE06, without phonons or spin–orbit coupling", "program": "dft", "known_error": "In our tests on 44 magnetic insulators of 3d metals, HSE06 missed the measured gap, mostly an edge of absorption, by 0.7 eV on average, and was usually too wide."}, "notes": ["HSE06's band edges were sought on its k-mesh, at points where the ground state's bands lie at or near their edges, and where its own levels pointed to a narrower gap. So a place that symmetry doesn't fix is usually taken from those bands, and is only rough.", "Excitations within a partly filled d shell can absorb light far below this gap.", "Coordinates of k are in the reciprocal axes of the conventional cell.", "The remaining notes are on the crystal's structure and ground state.", "r²SCAN+U can choose the wrong magnetic order, or give one to a crystal that really has none."], "values": {"band_gap_eV": 5.88, "gap_type": "indirect", "valence_top_at": "zone-boundary point k = (0.5, 0.5, 0)", "conduction_bottom_at": "zone-boundary point k = (0, 0.5, 0.5)", "least_direct_gap_eV": 5.92, "least_direct_gap_at": "near k = (0.51, 0.19, −0.24)", "sizes_of_the_largest_moments_within_atomic_spheres_μB": {"Ni": 1.74}}, "structure": {"cell": {"a": 4.927, "b": 8.147, "c": 7.068, "beta": 109.23}, "sites": [["Li", "2a", 0.1483, 0, 0.4116], ["Li", "2a", 0.3343, 0.3276, 0.8508], ["Ni", "2a", 0.2968, 0.6867, 0.7797], ["P", "2a", 0.1061, 0.9987, 0.9811], ["P", "2a", 0.2891, 0.3902, 0.4141], ["O", "2a", 0.0776, 0.4946, 0.8824], ["O", "2a", 0.1058, 0.5172, 0.2462], ["O", "2a", 0.1187, 0.2331, 0.4016], ["O", "2a", 0.2699, 0.8394, 0.9953], ["O", "2a", 0.2994, 0.1481, 0.0154], ["O", "2a", 0.3213, 0.4794, 0.6099], ["O", "2a", 0.4203, 0.8645, 0.6128]], "relaxed_in": "r²SCAN+U (U = 2.4 eV on Ni)", "starting_structure": "a calculated one from the Materials Project"}, "ground_state": {"method": "r²SCAN+U", "program": "dft", "energy_above_hull_meV_per_atom": 9, "band_gap_eV": 4.6, "magnetic_order": "antiferromagnetic"}, "notes_on_the_results": {"notes": ["The remaining notes are on the crystal's structure and ground state.", "Only estimates put some other structures of this formula higher, so one may still be lower. They rest partly on stored DFT results in the DFT code's r²SCAN+U+rVV10, shifted by a fit to the scale of the DFT code's r²SCAN+U, and partly on structures that a learned potential relaxed, and DFT didn't."]}, "run_times": {"this_property": ["HSE06 single point with band energies (24 atoms, 24 k-points, bands at 8 k-points, spin-polarised): 2.2 min on 16 vCPUs (Intel Xeon)."]}}